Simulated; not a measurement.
{"formula": "Ce2O2Te", "space_group": "I4/mmm", "property": "magnetic ground state among collinear orders", "method": {"name": "r²SCAN", "program": "dft", "known_error": "On compounds of Ce, Yb and the actinides in our tests, it told rightly whether a magnet has a net moment or is an antiferromagnet in 29 of 41, and gave moments to 30 of 43 that have no magnetic order."}, "notes": ["The moments are spins alone, and a site's is that within a sphere whose radius is about 0.4 of its atom's shortest bond.", "The values with spin–orbit coupling rest on a further run, with no atom moved and the spins started along c. All the others leave it out.", "r²SCAN leaves the 4f electron of trivalent Ce at the Fermi level, which can make an insulator a metal. A partly filled 4f shell has several states in r²SCAN, and a calculation can end in one that is up to 0.1 eV per atom above the lowest.", "The ground state's two gaps alone don't show whether spin–orbit coupling has inverted the bands.", "Beside the open 4f shell of trivalent Ce, Eu or Yb, the gap in r²SCAN usually opens at the 4f levels, and was 4 to 8 times too narrow in our tests on five oxides.", "The moment on Ce is the spin alone, without the orbital moment, which opposes the spin and is usually larger."], "caution": "Some of these results are doubtful; see the notes after them.", "values": {"magnetic_order": "ferromagnetic", "kind_of_order_is_decided_in_this_method": false, "net_moment_μB_per_formula_unit": 2.0, "magnetisation_T": 0.22, "site_moments_μB": {"Ce": 0.92}, "with_spin_orbit": {"sizes_of_spin_moments_μB": {"Ce": 0.91}, "net_spin_moment_μB_per_formula_unit": 1.98}, "without_it_on_the_same_k_points": {"sizes_of_spin_moments_μB": {"Ce": 0.92}, "net_spin_moment_μB_per_formula_unit": 2.0}, "list_of_orders_from_another_structure_or_filling": [{"order": "spins opposed in half of the Ce–Ce pairs at 3.73 Å, 2/5 at 4.07 Å and all at 7.05 Å", "energy_meV_per_magnetic_atom": -68}, {"order": "spins opposed in half of the Ce–Ce pairs at 3.73 Å, 3/5 at 4.07 Å and none at 7.05 Å", "energy_meV_per_magnetic_atom": -65}, {"order": "parallel spins", "energy_meV_per_magnetic_atom": 0}, {"order": "spins opposed in all of the Ce–Ce pairs at 3.73 Å, none at 4.07 Å and none at 7.05 Å", "energy_meV_per_magnetic_atom": 4.5}]}, "structure": {"cell": {"a": 4.079, "c": 12.968}, "sites": [["Ce", "4e", 0, 0, 0.3414], ["O", "4d", 0, 0.5, 0.25], ["Te", "2a", 0, 0, 0]], "relaxed_in": "r²SCAN", "starting_structure": "a measured one from the Crystallography Open Database"}, "ground_state": {"method": "r²SCAN", "program": "dft", "energy_above_hull_meV_per_atom": 0}, "notes_on_the_results": {"notes": ["Opposed spins lay about as low or lower in the rougher runs, and that order may not have been relaxed in the structure by which parallel spins then gained, so the kind of order isn't decided.", "By their coarse meshes of k-points, the list's energies can be several meV off.", "The pairs that Te bridges at over 140° are Ce–Te–Ce at 7.08 Å (180°).", "This is the lowest state found from nine collinear starts. The list's distances and energies, per Ce, are from rougher runs with fewer k-points, on the structure to which parallel spins first relaxed. With the two compared states relaxed and with the full k-points, the best other state lies 2.2 meV per Ce higher. The list leaves out further states, from +4.6 up.", "Parallel spins gain 73 meV per Ce by a distortion that changes the crystal's symmetry, to which an opposed order led, and the comparison allows for that. Much of that gain may come from another filling of the f orbitals, and not from the atoms' moves.", "A distortion to a lower symmetry strains the crystal by up to 0.6% and shifts atoms by up to 0.03 Å, which is averaged out in the structure that is given. Before that averaging, Ce has 4 O (1 at 2.33, 2 at 2.36 and 1 at 2.38 Å).", "The list is from before parallel spins gained 73 meV per Ce, so its differences hold much of that gain, and aren't couplings of the spins."]}}